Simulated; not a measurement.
{"formula": "Zr3Te", "space_group": "I-4", "property": "orbital make-up of the electronic states", "method": {"name": "r²SCAN, with Löwdin's projections of the states", "program": "our DFT code", "known_error": "In our tests on 61 crystals, our DFT code and VASP agreed within 0.05 eV on a centre and 1 point on a share nine times in ten, but another choice of orbitals often changes a share by 10 to 60% of itself, and typically moves a centre by 0.1 eV, or by 0.3 for an early metal's d and 0.7 for a metal's p."}, "notes": ["Our DFT code projects the states on free atoms' orbitals, made orthogonal by Löwdin's method, and our own script averages over energy, so counts and shares are approximate.", "A shell's centre is the mean energy of the middle 80% of its filled states, over all its element's atoms, and its marks are the means around their 10% and 90% points. Its count includes its share of the bonds, so a formally empty shell has one too.", "Energies are from the Fermi level, and states are counted down to −17 eV. A shell may have gaps between its marks, so its centre is a mean and needn't be a level. Weight in a distant band can pull a mark far out, and the centre too.", "Densities of states are of both spins, and are converged to about 5%, except beside narrow peaks and in dips. Those at the Fermi level are averaged over about 0.1 eV, so beside a steep edge they take in its tail.", "The rest of the states lies in shells that aren't named, such as most elements' outer s, or in no orbital, as between the atoms. Most metals' empty p shells aren't projected on, so their neighbours' counts and shares take in part of that weight.", "These states are calculated without spin–orbit coupling, which would split Te 5p."], "values": {"filled_shells": {"Zr 4d": {"electrons_per_atom": 3.2, "centre_eV": -1.58, "lower_mark_eV": -5.0, "upper_mark_eV": -0.4}, "Te 5s": {"electrons_per_atom": 1.6, "centre_eV": -13.15, "lower_mark_eV": -13.4, "upper_mark_eV": -11.7}, "Te 5p": {"electrons_per_atom": 4.1, "centre_eV": -5.15, "lower_mark_eV": -6.1, "upper_mark_eV": -3.6}}, "states_at_the_fermi_level_per_eV_per_atom": 0.7, "mean_states_per_eV_per_atom_in_ranges_from_the_fermi_level": {"−1.5 to 0 eV": 1.1, "−0.3 to 0 eV": 0.79, "0 to 0.3 eV": 0.64, "0 to 1.5 eV": 0.84}, "shares_at_the_fermi_level_percent": {"Zr 4d": 85, "Te 5p": 2, "the rest": 12}, "states_at_the_fermi_level_per_eV_per_atom_of_its_element": {"Zr 4d": 0.8, "Te 5s": 0.014, "Te 5p": 0.068}}, "structure": {"cell": {"a": 11.392, "c": 5.664}, "sites": [["Zr", "8g", 0.0195, 0.1414, 0.2276], ["Zr", "8g", 0.0823, 0.6032, 0.0386], ["Zr", "8g", 0.1856, 0.7171, 0.4871], ["Te", "8g", 0.0329, 0.2113, 0.7264]], "relaxed_in": "r²SCAN", "starting_structure": "a calculated one from the Materials Project"}, "ground_state": {"method": "r²SCAN", "program": "our DFT code", "energy_above_hull_meV_per_atom": 0, "magnetic_order": "none"}, "notes_on_the_results": {"notes": ["Within 1.5 eV of the Fermi level the density of states, per eV and atom and averaged over about 0.1 eV, is highest (1.59) at −1.20 eV. It stays above half of that from −2.12 to −0.48 eV. Within 1.5 eV of the Fermi level it is lowest (0.56) at +0.20 eV."]}, "run_times": {"this_property": ["Our DFT code, r²SCAN single point with density of states (16 atoms, 7×7×7 k-mesh, 13×13×13 k-mesh for the density of states): 4.8 min on 16 vCPUs (Intel Xeon)."]}}